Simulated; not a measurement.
{"formula": "C12H9InO6", "space_group": "Pmc2_1", "property": "orbital make-up of the electronic states", "method": {"name": "r²SCAN+rVV10, with Löwdin's projections of the states", "program": "our DFT code", "known_error": "In our tests on 61 crystals, our DFT code and VASP agreed within 0.05 eV on a centre and 1 point on a share nine times in ten, but another choice of orbitals often changes a share by 10 to 60% of itself, and typically moves a centre by 0.1 eV, or by 0.3 for an early metal's d and 0.7 for a metal's p."}, "notes": ["Our DFT code projects the states on free atoms' orbitals, made orthogonal by Löwdin's method, and our own script averages over energy, so counts and shares are approximate.", "A shell's centre is the mean energy of the middle 80% of its filled states, over all its element's atoms, and its marks are the means around their 10% and 90% points. Its count includes its share of the bonds, so a formally empty shell has one too.", "What a shell has below the lowest energy that is counted, as in the 2s bands of N, O and F, is left out, so its count can be short.", "Energies are from the valence-band top, and states are counted down to −12 eV, or −17 for In 5s. A shell may have gaps between its marks, so its centre is a mean and needn't be a level. Weight in a distant band can pull a mark far out, and the centre too.", "The shares of the highest filled and the lowest empty state are means over any states that are degenerate with them. Those within 0.3 eV can differ, since a flatter band nearby can outweigh that state.", "The rest of the states lies in shells that aren't named, such as most elements' outer s, or in no orbital, as between the atoms.", "These states are calculated without spin–orbit coupling, which would split In 5p.", "The remaining notes are on the crystal's structure and ground state.", "The gap in r²SCAN+rVV10 is typically 20 to 30% too narrow, by our tests."], "caution": "The crystal's structure or ground state is in some doubt; see the notes after the results.", "values": {"filled_shells": {"In 5s": {"electrons_per_atom": 0.6, "centre_eV": -6.3, "lower_mark_eV": -9.0, "upper_mark_eV": -3.6}, "In 5p": {"electrons_per_atom": 0.8, "centre_eV": -5.09, "lower_mark_eV": -8.0, "upper_mark_eV": -2.6}, "H 1s": {"electrons_per_atom": 0.6, "centre_eV": -6.45, "lower_mark_eV": -10.0, "upper_mark_eV": -3.3}, "C 2p": {"electrons_per_atom": 2.7, "centre_eV": -5.22, "lower_mark_eV": -10.0, "upper_mark_eV": -1.5}, "O 2p": {"electrons_per_atom": 4.8, "centre_eV": -4.15, "lower_mark_eV": -8.0, "upper_mark_eV": -1.6}}, "shares_within_0.3_eV_of_the_valence_band_top_percent": {"C 2p": 96, "O 2p": 4, "the rest": 1}, "shares_within_0.3_eV_of_the_conduction_band_bottom_percent": {"C 2p": 85, "O 2p": 11, "the rest": 3}, "shares_of_the_highest_filled_state_percent": {"C 2p": 96, "O 2p": 3, "the rest": 1}, "shares_of_the_lowest_empty_state_percent": {"C 2p": 85, "O 2p": 10, "In 5p": 1, "In 5s": 1, "the rest": 3}}, "structure": {"cell": {"a": 12.344, "b": 6.898, "c": 6.262}, "sites": [["In", "2a", 0, 0.1541, -0.0048], ["H", "2a", 0, 0.2246, 0.4117], ["H", "4c", 0.0619, 0.461, 0.6204], ["H", "4c", 0.2279, 0.3156, 0.4267], ["H", "4c", 0.3978, 0.1286, 0.9865], ["H", "4c", 0.4006, 0.3761, 0.2403], ["C", "2b", 0.5, 0.2146, 0.7207], ["C", "2b", 0.5, 0.2879, 0.5066], ["C", "4c", 0.1984, 0.205, 0.831], ["C", "4c", 0.3038, 0.2249, 0.721], ["C", "4c", 0.3043, 0.2922, 0.5075], ["C", "4c", 0.3997, 0.1832, 0.824], ["C", "4c", 0.4002, 0.323, 0.4033], ["O", "2a", 0, 0.1084, 0.3265], ["O", "2a", 0, 0.4713, 0.0546], ["O", "4c", 0.1127, 0.2535, 0.7286], ["O", "4c", 0.1896, 0.1451, 0.0199]], "relaxed_in": "r²SCAN+rVV10", "starting_structure": "a measured one from the Crystallography Open Database"}, "ground_state": {"method": "r²SCAN+rVV10", "program": "our DFT code", "energy_above_hull_meV_per_atom": 156, "magnetic_order": "none"}, "notes_on_the_results": {"notes": ["The remaining notes are on the crystal's structure and ground state.", "The crystal's relaxation moved far from the starting structure.", "Its cell's b ends 7% shorter than in the measured structure from which it began. The calculation leaves out thermal and zero-point expansion."]}, "run_times": {"this_property": ["Our DFT code, r²SCAN+rVV10 single point with density of states (56 atoms, 48 k-points, 360-point k-mesh for the density of states): 1.9 min on 16 vCPUs (AMD EPYC)."]}}